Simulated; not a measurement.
{"formula": "Hf5NiSn3", "space_group": "P6_3/mcm", "property": "orbital make-up of the electronic states", "method": {"name": "r²SCAN, with Löwdin's projections of the states", "program": "our DFT code", "known_error": "In our tests on 61 crystals, our DFT code and VASP agreed within 0.05 eV on a centre and 1 point on a share nine times in ten, but another choice of orbitals often changes a share by 10 to 60% of itself, and typically moves a centre by 0.1 eV, or by 0.3 for an early metal's d and 0.7 for a metal's p."}, "notes": ["Our DFT code projects the states on free atoms' orbitals, made orthogonal by Löwdin's method, and our own script averages over energy, so counts and shares are approximate.", "A shell's centre is the mean energy of the middle 80% of its filled states, over all its element's atoms, and its marks are the means around their 10% and 90% points. Its count includes its share of the bonds, so a formally empty shell has one too.", "Energies are from the Fermi level, and states are counted down to −12 eV, or −17 for Hf 5d, Sn 5s and Sn 5p. A shell may have gaps between its marks, so its centre is a mean and needn't be a level. Weight in a distant band can pull a mark far out, and the centre too.", "Densities of states are of both spins, and are converged to about 5%, except beside narrow peaks and in dips. Those at the Fermi level are averaged over about 0.1 eV, so beside a steep edge they take in its tail.", "The rest of the states lies in shells that aren't named, such as most elements' outer s, or in no orbital, as between the atoms. Most metals' empty p shells aren't projected on, so their neighbours' counts and shares take in part of that weight.", "These states are calculated without spin–orbit coupling, which would split Hf 5d and Sn 5p."], "structure": {"cell": {"a": 8.541, "c": 5.779}, "sites": [["Hf", "4d", "1/3", "2/3", 0], ["Hf", "6g", 0.252, 0, 0.25], ["Ni", "2b", 0, 0, 0], ["Sn", "6g", 0.6068, 0, 0.25]], "relaxed_in": "r²SCAN", "starting_structure": "a calculated one from the Materials Project"}, "values": {"filled_shells": {"Hf 5d": {"electrons_per_atom": 3.2, "centre_eV": -2.02, "lower_mark_eV": -5.6, "upper_mark_eV": -0.3}, "Ni 3d": {"electrons_per_atom": 8.8, "centre_eV": -2.33, "lower_mark_eV": -3.3, "upper_mark_eV": -0.9}, "Sn 5s": {"electrons_per_atom": 1.3, "centre_eV": -8.05, "lower_mark_eV": -9.6, "upper_mark_eV": -4.4}, "Sn 5p": {"electrons_per_atom": 3.0, "centre_eV": -2.99, "lower_mark_eV": -5.7, "upper_mark_eV": -1.0}}, "states_at_the_fermi_level_per_eV_per_atom": 0.79, "mean_states_per_eV_per_atom_in_ranges_from_the_fermi_level": {"−1.5 to 0 eV": 0.77, "−0.3 to 0 eV": 0.85, "0 to 0.3 eV": 0.69, "0 to 1.5 eV": 0.5}, "shares_at_the_fermi_level_percent": {"Hf 5d": 78, "Ni 3d": 9, "Sn 5p": 6, "Sn 5s": 1, "the rest": 7}, "states_at_the_fermi_level_per_eV_per_atom_of_its_element": {"Hf 5d": 1.1, "Ni 3d": 0.63, "Sn 5s": 0.014, "Sn 5p": 0.15}}, "ground_state": {"method": "r²SCAN", "program": "our DFT code", "energy_above_hull_meV_per_atom": 42, "magnetic_order": "none"}, "notes_on_the_results": {"notes": ["Within 1.5 eV of the Fermi level the density of states, per eV and atom and averaged over about 0.1 eV, is highest (0.91) at −0.65 eV. Within 1.5 eV of the Fermi level it is lowest (0.35) at +0.95 eV."]}, "run_times": {"this_property": ["Our DFT code, r²SCAN single point with density of states (18 atoms, 150 k-points, 972-point k-mesh for the density of states): 56 s on 16 vCPUs (AMD EPYC)."]}}